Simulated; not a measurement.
{"formula": "AcVO4", "space_group": "I4_1/amd", "property": "Bader charges", "method": {"name": "r²SCAN, with Bader's analysis of the density", "program": "our DFT code", "known_error": "In our tests on over 100 crystals, our DFT code's and VASP's mean charges of an element differed by 0.01 e in the median, and by about 0.3 e at most, in perchlorates, where our DFT code's match a calculation with all the electrons."}, "notes": ["A Bader charge is not an oxidation state: in a salt it's usually smaller, and in an alloy it also counts how the atoms share the space.", "Our own script averages the atoms' charges, and gives any maximum of the density on a bond between two like atoms of a non-metal or metalloid to those atoms.", "The values leave out spin–orbit coupling.", "The remaining notes are on the crystal's structure and ground state.", "In our tests on thirteen oxides of pentavalent V, the gap in r²SCAN was from 13% narrower than the measured one to 30% wider, and more often wider."], "structure": {"origin_choice": 2, "cell": {"a": 7.644, "c": 6.712}, "sites": [["Ac", "4a", 0, 0.75, 0.125], ["V", "4b", 0, 0.25, 0.375], ["O", "16h", 0, 0.0763, 0.2135]], "relaxed_in": "r²SCAN", "starting_structure": "a calculated one, made by putting other elements into a structure from the Materials Project or the Crystallography Open Database and relaxing it with the learned potential PET-OMat"}, "values": {"mean_charges_e": {"Ac": 2.38, "V": 2.26, "O": -1.16}, "mean_basin_volumes_Å3": {"Ac": 21.2, "V": 7.6, "O": 17.3}}, "ground_state": {"method": "r²SCAN", "program": "our DFT code", "energy_above_hull_meV_per_atom": 0, "magnetic_order": "none"}, "run_times": {"this_property": ["Our DFT code, r²SCAN single point with Bader charges (12 atoms, 192 k-points): 23 s on 4 vCPUs (Intel Xeon)."]}}